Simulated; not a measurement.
{"formula": "Sc4Rh3Ga", "space_group": "P4/mmm", "property": "optical response and colour of a metal", "method": {"name": "r²SCAN", "program": "dft", "known_error": "In our tests on 21 metals, its reflectance near 633 nm missed the measured one by 4 percentage points in the median, but by 19 to 28 in copper, TiN and AuAl₂, and in an earlier test by 38 in VN."}, "notes": ["The spectrum is that of independent particles, without local fields or spin–orbit coupling. The free electrons' damping isn't calculated, but taken as 0.1 eV. The transitions between bands are smeared by 0.1 eV, and their lifetimes, which would smooth peaks and dips, are left out.", "A reflectance is a flat surface's at normal incidence, and the colour is that of its mirror reflection in daylight. They and ε are means over polarisations. The film is free-standing and has that mean ε, and the sunlight is AM1.5G. The sphere is far smaller than the wavelength, and a value for a range is a mean over photon energy.", "The lowest plasmon is taken as the first energy at which ε₁ rises through zero with an ε₂ under 2, or under 5 if that zero is sharp. The strongest peak of energy loss can lie far higher. Over 8 eV ε₁ often grazes zero, so the plasmon can be many eV wide, and another zero could have counted. Its energy hasn't been tested against measurement."], "structure": {"cell": {"a": 3.231, "c": 13.092}, "sites": [["Sc", "2g", 0, 0, 0.1223], ["Sc", "2g", 0, 0, 0.3657], ["Rh", "1c", 0.5, 0.5, 0], ["Rh", "2h", 0.5, 0.5, 0.2465], ["Ga", "1d", 0.5, 0.5, 0.5]], "relaxed_in": "r²SCAN", "starting_structure": "a calculated one from the Alexandria database"}, "values": {"unscreened_plasma_energy_of_free_electrons_eV": 3.95, "least_unscreened_plasma_energy_over_polarisations_eV": 3.81, "polarisation_of_plasmon_and_onset": "none, as they are those of the mean ε", "lowest_plasmon_eV": 12.39, "interband_onset_eV": null, "reflectance_percent": {"450 nm": 39, "550 nm": 45, "633 nm": 52, "650 nm": 53}, "permittivity_at_633_nm": {"ε1": -3.0, "ε2": 13}, "interband_ε2": {"0.5 eV": 65, "0.75 eV": 50, "1 eV": 47, "1.25 eV": 29, "1.5 eV": 21, "2 eV": 13, "3 eV": 9.4, "5 eV": 12}, "plasmonic_quality_−ε1/ε2_at_633_nm": 0.23, "colour_CIELAB": {"L*": 73, "a*": 3, "b*": 9, "C*": 9}, "sunlight_absorbed_by_an_opaque_piece_percent": 43, "daylight_through_a_10_nm_film_percent": 37, "width_of_hyperbolic_range_eV": 0.0, "absorption_of_a_small_sphere_in_water_um2_per_um3": {"400 to 700 nm": 20, "700 to 1350 nm": 5.6}, "mean_interband_ε2_from_800_to_2500_nm": 40}, "ground_state": {"method": "r²SCAN", "program": "dft", "energy_above_hull_meV_per_atom": 11, "magnetic_order": "none"}, "notes_on_the_results": {"notes": ["The free electrons' plasma energy is 3.95 eV (4.0 across c and 3.8 along c). The mean ε₁ first rises through zero at 2.33 eV, but with an ε₂ of 11 that is too damped to count as a plasmon. The lowest zero that is sharp, or has little loss, is the plasmon at 12.39 eV.", "Up to 8 eV, the mean ε₂ of the transitions between bands has a local peak of 21 at 4.4 eV. It is already over 1 at 0.3 eV, the lowest energy that is looked at, so no onset is given. A clear window, in which it stays under 1 just above the plasmon, is looked for only where the plasmon lies under 5 eV.", "At 633 nm, depending on the polarisation, it reflects 50% across c and 55% along c, a contrast of 5 points.", "Between 0.5 and 5 eV, a small sphere of it in water absorbs with its most prominent peak at 2.88 eV, where its cross-section for each volume is 22 μm² per μm³ and ε is 2.3 + 10i for the polarisation that absorbs most. By 5 eV that cross-section has risen further, to 42. The sphere's plasmon needs ε₁ near −3.5 and a small ε₂.", "From 0.47 eV to 0.88 eV, ε₁ is negative for one polarisation and positive for another, and that is the widest of several such stretches. But to count as hyperbolic it has to be larger in size than ε₂ in both, and no such range is 0.05 eV wide. Within that stretch it comes nearest at 0.58 eV, where ε is −39 + 60i across c and 2.3 + 76i along c."]}, "run_times": {"this_property": ["r²SCAN single point with independent-particle optics (8 atoms, 484 k-points, 242-point k-mesh for the optics, 132 bands, k·p interpolation between the k-points): 89 s on 4 vCPUs (AMD EPYC)."]}}